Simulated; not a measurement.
{"material": "amorphous Si₈₆Mg₁₄ oxide", "family": "silicate glasses and oxynitrides", "design": {"base": "Si", "second": "Mg", "second_percent": 14, "third": null, "third_percent": 0, "fourth": null, "fourth_percent": 0, "nitrogen": 0}, "nominal_atomic_percent": {"Mg": 4.9, "O": 65.03, "Si": 30.07}, "method": "One cell of this glass, which learned potentials quenched from the melt and DFT then relaxed. One cell's values scatter about the glass's. Springs kept the hot anions from pairing. So fast a quench leaves more disorder than a real glass has, and the composition may really crystallise or unmix. VASP then calculated the cells in r²SCAN+rVV10 at one k-point, without spin. A cell counts as relaxed if no force is over 0.15 eV/Å. A learned potential proposes how the ions follow a strain or a field, and directions in which it slides are pinned. That can leave one cell's modulus a fifth too high. The moduli are Voigt's averages, an upper bound. Neighbours are counted within 1.32 times the cation's usual distance to its three nearest anions, and their means are over the cations. The mean bond length averages each kind of bond's median. The formation energy is from the elements' crystals and molecules, whose runs had their own cutoff and k-meshes, with no correction. The electrons' responses are plain r²SCAN's. The spectrum is of independent electrons on a finer mesh, with the empty bands raised by HSE06's shift. Tauc's line is fitted where α is 30,000 to 200,000 per cm, and no gap is given where it ends well below the cells' lowest transitions. The index is at 633 nm, from ε∞ in a finite field, with that spectrum's dispersion.", "check_against_measurements": {"summary": "Against measurements on dense films and bulk glasses of oxides and oxynitrides, this method's mean error, and its root-mean-square error in a change, were: density 1% low and 5% (45 cases); Young's modulus 18% low and 21% (29 cases); index 1% high and 3% (34 cases); dielectric constant κ 3% low and 37% (76 cases); Tauc gap 13% low and 23% (31 cases, and 1 with no value). Over amorphous materials of all sorts, they were 1% high and 2% for 50 bond lengths, and 1% high and 13% for 53 coordination numbers. No formation energy or thermal conductivity was compared.", "properties": {"density": {"bar": "met", "least_change_taken_as_resolved": "12%"}, "Young's modulus": {"bar": "missed, with an error in a change of 21% (23% among films), against a bar of 11% and 64% for predicting no change", "least_change_taken_as_resolved": "26%"}, "refractive index": {"bar": "missed, with an error in a change of 4.1% among films, against a bar of 3.5% and 19% for predicting no change", "least_change_taken_as_resolved": "7%"}, "dielectric constant κ": {"bar": "missed, with an error in a change of 37% (45% among films), against a bar of 15% and 90% for predicting no change", "least_change_taken_as_resolved": "45%"}, "Tauc gap": {"bar": "missed, with an error in a change of 23%, against a bar of 9% and 39% for predicting no change", "least_change_taken_as_resolved": "26%"}, "mean bond length": {"bar": "missed, with an error in a change of 2.7% among films, against a bar of 2% and 22% for predicting no change", "least_change_taken_as_resolved": "4%"}, "mean coordination number": {"bar": "missed, with an error in a change of 13% (15% among films), against a bar of 10% and 69% for predicting no change", "least_change_taken_as_resolved": "17%"}}}, "atoms_in_the_cell": {"Mg": 5, "O": 65, "Si": 30}, "density_g_per_cm3": 2.296, "youngs_modulus_gpa": 72.663, "mean_coordination": 4.086, "mean_bond_length_angstrom": 1.685, "formation_energy_ev_per_atom": -2.958, "static_dielectric_constant": 4.29, "refractive_index": 1.484, "tauc_gap_ev": 6.984, "bulk_modulus_gpa": 44.836, "shear_modulus_gpa": 29.54, "electronic_dielectric_constant": 2.178, "hse06_gap_between_levels_at_gamma_ev": 5.707, "failures": [], "structure_from_the_learned_potential": {"cubic_cell_side_angstrom": 11.349, "positions_angstrom": {"Mg": [[9.66, 7.428, 6.895], [9.623, 7.307, 3.929], [0.18, 5.063, 1.041], [11.307, 5.063, 9.424], [1.77, 0.206, 7.141]], "O": [[9.75, 8.62, 2.07], [8.327, 4.86, 3.654], [3.351, 10.08, 6.423], [2.198, 1.858, 8.551], [10.298, 4.55, 11.022], [7.871, 9.764, 6.023], [3.328, 8.637, 9.417], [2.919, 7.175, 0.658], [7.099, 5.484, 8.77], [1.413, 5.435, 10.797], [1.641, 8.215, 7.52], [1.564, 10.549, 8.713], [6.006, 5.178, 6.446], [9.601, 6.089, 5.553], [10.62, 10.987, 0.968], [7.751, 0.929, 5.227], [0.625, 1.565, 6.583], [10.655, 3.873, 4.847], [0.863, 8.935, 1.155], [5.332, 9.786, 7.942], [10.428, 8.489, 5.296], [1.737, 3.53, 4.038], [3.363, 9.623, 1.269], [5.338, 0.16, 5.742], [2.083, 4.798, 1.772], [8.43, 3.952, 1.28], [0.901, 1.283, 10.911], [0.608, 8.398, 9.896], [10.4, 6.701, 8.625], [2.115, 7.774, 3.0], [8.086, 6.588, 1.495], [10.329, 5.764, 2.367], [5.101, 7.137, 8.084], [8.111, 3.362, 10.066], [7.424, 7.401, 6.847], [5.438, 2.635, 0.891], [1.122, 10.023, 5.667], [5.562, 8.841, 5.486], [9.793, 1.985, 0.227], [1.397, 4.039, 6.642], [10.058, 11.12, 5.415], [6.779, 3.024, 7.822], [11.344, 10.142, 3.361], [3.895, 0.722, 1.775], [5.842, 2.751, 5.411], [8.265, 3.789, 5.953], [5.873, 8.553, 10.147], [2.879, 7.754, 5.348], [11.322, 3.343, 8.682], [5.559, 10.725, 0.22], [4.005, 3.143, 2.905], [3.456, 5.59, 3.807], [9.619, 9.137, 8.634], [7.757, 7.836, 4.176], [1.067, 5.926, 4.748], [3.243, 0.154, 10.612], [7.531, 9.049, 0.738], [4.13, 4.948, 0.194], [8.695, 0.146, 7.668], [3.151, 2.691, 10.829], [7.675, 10.503, 9.911], [10.166, 0.066, 9.803], [5.483, 3.641, 9.855], [5.895, 1.308, 3.309], [9.596, 7.815, 10.954]], "Si": [[2.865, 4.223, 3.136], [7.15, 8.41, 5.484], [2.342, 8.403, 1.521], [6.717, 3.705, 6.363], [10.738, 0.76, 11.136], [2.327, 1.446, 10.147], [2.211, 8.92, 6.199], [6.393, 6.313, 7.549], [8.6, 11.196, 6.08], [9.233, 4.65, 5.01], [1.789, 9.019, 8.958], [9.174, 3.448, 11.272], [4.849, 1.938, 2.24], [6.661, 9.739, 10.919], [10.417, 8.002, 9.57], [0.834, 4.32, 5.147], [4.986, 10.067, 6.376], [2.682, 5.608, 0.39], [10.988, 9.709, 1.861], [6.908, 3.893, 9.169], [2.375, 6.737, 4.215], [9.011, 10.651, 9.004], [3.993, 10.961, 0.598], [4.553, 3.434, 11.123], [6.204, 1.261, 4.903], [4.859, 8.53, 8.898], [8.796, 5.256, 2.157], [11.009, 9.926, 4.929], [0.94, 2.725, 7.61], [8.705, 7.978, 0.955]]}}, "structure_relaxed_by_dft": {"cubic_cell_side_angstrom": 11.317, "positions_angstrom": {"Mg": [[9.661, 7.412, 6.875], [9.613, 7.276, 3.92], [0.176, 5.055, 1.039], [11.272, 5.04, 9.396], [1.781, 0.204, 7.112]], "O": [[9.731, 8.586, 2.079], [8.287, 4.843, 3.649], [3.348, 10.047, 6.431], [2.19, 1.853, 8.525], [10.247, 4.562, 10.993], [7.861, 9.741, 5.992], [3.319, 8.615, 9.397], [2.906, 7.153, 0.649], [7.096, 5.464, 8.732], [1.412, 5.404, 10.754], [1.622, 8.182, 7.505], [1.55, 10.524, 8.688], [5.982, 5.171, 6.417], [9.575, 6.066, 5.545], [10.569, 10.952, 0.963], [7.731, 0.939, 5.201], [0.626, 1.559, 6.551], [10.618, 3.848, 4.827], [0.861, 8.914, 1.139], [5.337, 9.762, 7.933], [10.42, 8.465, 5.28], [1.74, 3.515, 4.04], [3.365, 9.592, 1.27], [5.324, 0.165, 5.731], [2.069, 4.787, 1.771], [8.382, 3.932, 1.276], [0.906, 1.274, 10.898], [0.602, 8.37, 9.881], [10.366, 6.671, 8.605], [2.095, 7.751, 2.991], [8.047, 6.568, 1.48], [10.286, 5.747, 2.37], [5.086, 7.115, 8.063], [8.083, 3.334, 10.027], [7.411, 7.389, 6.826], [5.44, 2.611, 0.873], [1.131, 10.009, 5.662], [5.551, 8.817, 5.469], [9.77, 1.988, 0.233], [1.376, 4.036, 6.641], [10.041, 11.1, 5.395], [6.736, 3.0, 7.788], [0.024, 10.12, 3.349], [3.856, 0.731, 1.765], [5.805, 2.749, 5.371], [8.235, 3.766, 5.943], [5.862, 8.525, 10.14], [2.88, 7.734, 5.338], [11.27, 3.306, 8.677], [5.551, 10.718, 0.224], [4.0, 3.138, 2.885], [3.456, 5.577, 3.804], [9.596, 9.115, 8.597], [7.75, 7.807, 4.15], [1.057, 5.909, 4.734], [3.242, 0.144, 10.567], [7.514, 9.05, 0.765], [4.13, 4.93, 0.218], [8.665, 0.159, 7.641], [3.14, 2.685, 10.8], [7.658, 10.475, 9.884], [10.143, 0.074, 9.768], [5.456, 3.646, 9.811], [5.88, 1.284, 3.282], [9.553, 7.809, 10.924]], "Si": [[2.861, 4.212, 3.131], [7.138, 8.386, 5.457], [2.337, 8.379, 1.512], [6.681, 3.693, 6.333], [10.707, 0.76, 11.105], [2.323, 1.436, 10.118], [2.206, 8.893, 6.192], [6.381, 6.3, 7.521], [8.581, 11.177, 6.054], [9.199, 4.628, 4.999], [1.779, 8.993, 8.942], [9.137, 3.441, 11.236], [4.836, 1.928, 2.222], [6.647, 9.722, 10.902], [10.381, 7.978, 9.544], [0.824, 4.302, 5.138], [4.983, 10.041, 6.369], [2.678, 5.585, 0.384], [10.958, 9.682, 1.856], [6.884, 3.874, 9.13], [2.369, 6.72, 4.206], [8.987, 10.628, 8.971], [3.982, 10.932, 0.595], [4.547, 3.422, 11.089], [6.183, 1.258, 4.877], [4.852, 8.505, 8.886], [8.748, 5.237, 2.15], [10.994, 9.908, 4.913], [0.929, 2.708, 7.597], [8.674, 7.962, 0.964]]}}, "run_times": ["melt and quench on the learned potential PET-MAD-S 1.6, 6 runs (100 atoms): 2,757 to 3,868 s each on 4 vCPUs (Intel Xeon).", "r²SCAN+rVV10 relaxation in VASP, 6 runs (100 atoms): 273 to 364 s each on 16 vCPUs (AMD EPYC, Intel Xeon).", "r²SCAN response to a field in VASP, 4 runs (100 atoms): 958 to 1,609 s each on 16 vCPUs (AMD EPYC, Intel Xeon).", "r²SCAN response to a field in VASP (again, by damped steps, as the Born charges had missed their sum rule), 3 runs (100 atoms): 1,329 to 2,135 s each on 16 vCPUs (AMD EPYC).", "r²SCAN+rVV10 force constants in VASP, 4 runs (100 atoms): 451 to 747 s each on 16 vCPUs (AMD EPYC, Intel Xeon).", "r²SCAN+rVV10 elastic constants in VASP, 6 runs (100 atoms): 650 to 953 s each on 16 vCPUs (AMD EPYC, Intel Xeon).", "HSE06 levels in VASP, 4 runs (100 atoms): 122 to 197 s each on 16 vCPUs (AMD EPYC, Intel Xeon).", "r²SCAN optical spectrum in VASP, 4 runs (100 atoms): 423 to 802 s each on 16 vCPUs (AMD EPYC, Intel Xeon)."]}